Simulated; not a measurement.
{"formula": "BiHfTe", "space_group": "R-3m", "property": "plasma frequency and Fermi velocity", "method": {"name": "r²SCAN+rVV10", "program": "The DFT code and BoltzTraP2 26.3.1", "known_error": "In our tests on 28 metals, its plasma frequencies missed the measured ones by 13% in the median and were mostly too high, most of all in the magnets Fe and FeSn, at 1.7 and 2.6 times the measured."}, "notes": ["BoltzTraP2 interpolated the bands from 870 irreducible k-points. The sums over the Fermi surface are at 300 K, without spin–orbit coupling. The plasma frequency is Drude's, unscreened. All electrons are taken to have one mean free path λ, which isn't calculated. Correlations that make electrons heavier are left out."], "structure": {"cell": {"a": 3.745, "c": 44.026}, "sites": [["Bi", "6c", 0, 0, 0.13], ["Hf", "6c", 0, 0, 0.4137], ["Te", "6c", 0, 0, 0.2943]], "relaxed_in": "r²SCAN+rVV10", "starting_structure": "a calculated one from the Alexandria database"}, "values": {"plasma_frequency_eV": 4.12, "rms_fermi_velocity_1e5_m_per_s": 6.62, "resistivity_times_mean_free_path_1e-16_ohm_m2": 20.1, "lowest_plasma_frequency_eV": 1.87, "highest_plasma_frequency_eV": 4.87, "resistivity_times_mean_free_path_along_best_axis_1e-16_ohm_m2": 14.6, "resistivity_times_mean_free_path_along_worst_axis_1e-16_ohm_m2": 79.7}, "ground_state": {"method": "r²SCAN+rVV10", "program": "dft", "energy_above_hull_meV_per_atom": 115, "magnetic_order": "none"}, "notes_on_the_results": {"notes": ["The plasma frequency is 4.87 eV in the ab plane and 1.87 along c, with a root mean square of 4.12. On their own k-mesh, these sums have 0.44 states per eV and atom at the Fermi level.", "The resistivity times λ is 14.6 × 10⁻¹⁶ Ω m² in the ab plane and 79.7 along c, with a harmonic mean of 20.1."]}, "run_times": {"this_property": ["r²SCAN+rVV10 single point with band energies (6 atoms, 289 k-points, bands at 60 k-points): 27 s on 4 vCPUs (Intel Xeon).", "r²SCAN+rVV10 single point with band energies, 4 runs (6 atoms, 289 k-points): from 13 s (bands at 160 k-points) to 41 s (bands at 870 k-points) on 16 vCPUs (Intel Xeon), summing to 91 s.", "BoltzTraP2, band interpolation and Boltzmann transport, 3 runs (6 atoms, 6 bands): from 5 s (60 irreducible k-points) to 9 s (870 irreducible k-points) on 4 vCPUs (AMD EPYC), summing to 19 s.", "Together these used 27 vCPU-minutes."]}}